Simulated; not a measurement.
{"formula": "CuN4H12I4", "space_group": "C2/m", "property": "effective masses", "method": {"name": "r²SCAN+rVV10 without spin–orbit coupling or phonons, as the bare bands' conductivity masses, averaged over each edge's carriers at 300 K", "program": "The DFT code and BoltzTraP2 26.3.1", "known_error": "We have no test on magnets or on crystals of molecules, whose masses depend strongly on the functional, and whose real carriers often hop as small polarons."}, "notes": ["A carrier's mass is the harmonic mean over directions.", "The distance to the next band is the least at one k-point, among the states within 0.1 eV of the edge.", "A density-of-states mass is that of one band with both spins which would hold as many carriers.", "Spin–orbit coupling on its heavy atoms can change the masses markedly.", "The moments are held in their order, which a real crystal may have lost at 300 K. Another order, even of nearly the same energy, can halve or double a heavy mass.", "Values are capped at 50 mₑ. A heavier mass is only rough, and the interpolation's noise can make it far too light.", "Coordinates of k are in the reciprocal axes of the conventional cell.", "The remaining notes are on the crystal's structure and ground state.", "r²SCAN binds monovalent Cu in halides too weakly against divalent Cu and the metal, by 0.3 to 0.5 eV for each Cu atom in our tests against measurement. So it makes the real CuCl, CuBr and CuI unstable, and halides with less Cu too stable.", "Without a U, the gap in r²SCAN+rVV10 of a compound with moments on an open d shell can be several times too narrow.", "With spin–orbit coupling a gap in r²SCAN+rVV10 is usually too narrow, so it needn't be nearer the real one than the gap without.", "r²SCAN+rVV10 can choose the wrong magnetic order, or give one to a crystal that really has none."], "caution": "Some of these results are doubtful; see the notes after them.", "values": {"electron_mass_mₑ": 2.8, "electron_masses_by_direction_mₑ": {"at 28° from [101]": 1.0, "along b": 30, "at 6° from [10−1]": "over 50"}, "electron_density_of_states_mass_mₑ": 14, "effective_density_of_conduction_states_at_300_K_per_cm3": 1.3e+21, "conduction_bottom_at": "near k = (0.2, 0.07, −0.33)", "distance_to_the_next_conduction_band_of_its_spin_eV": 0.0, "distance_to_the_conduction_bottom_of_the_other_spin_eV": 0.0, "hole_mass_mₑ": 2.9, "hole_masses_by_direction_mₑ": {"along b": 2.4, "at 12° from the normal to the bc plane": 2.4, "at 12° from c": 5.2}, "hole_density_of_states_mass_mₑ": 2.4, "effective_density_of_valence_states_at_300_K_per_cm3": 9e+19, "valence_top_at": "Γ", "distance_to_the_next_valence_band_of_its_spin_eV": 0.15, "distance_to_the_valence_top_of_the_other_spin_eV": 0.05}, "structure": {"cell": {"a": 11.81, "b": 8.773, "c": 6.522, "beta": 111.86}, "sites": [["Cu", "2a", 0, 0, 0], ["N", "8j", 0.093, 0.1657, 0.2115], ["H", "8j", 0.036, 0.2513, 0.2187], ["H", "8j", 0.1358, 0.1285, 0.3701], ["H", "8j", 0.1584, 0.2149, 0.166], ["I", "4i", 0.1992, 0, 0.7814], ["I", "4i", 0.4077, 0, 0.2825]], "relaxed_in": "r²SCAN+rVV10", "starting_structure": "a calculated one from the Materials Project"}, "ground_state": {"method": "r²SCAN+rVV10", "program": "dft", "energy_above_hull_meV_per_atom": 53, "magnetic_order": "ferromagnetic", "kind_of_order_is_decided_in_this_method": false}, "notes_on_the_results": {"notes": ["Electrons, whose edge lies at a point near k = (0.2, 0.07, −0.33): 1.00 mₑ at 28° from [101], 29.6 along b and 55 at 6° from [10−1], with a harmonic mean of 2.85. Their density-of-states mass, that of one band with both spins which would hold as many carriers as all their valleys do, is 14.0 mₑ. At the edge's own wavevector, the next band of its spin lies 2.84 eV higher. Among the states within 0.1 eV of the edge, that vertical distance falls to zero. The other spin's edge lies at about the same level.", "HSE06 puts the valence top near k = (0.2, 0.07, −0.33), so the holes' masses may differ from these.", "The remaining notes are on the crystal's structure and ground state.", "The magnetic order is undecided, since the lowest states are too close to rank with confidence.", "The gap depends on the order: in r²SCAN+rVV10 and on the same k-points, another state, with opposed spins and no net moment, has a gap that is 0.06 eV wider."]}, "run_times": {"this_property": ["r²SCAN+rVV10 single point with band energies, 7 runs (21 atoms, 150 k-points, spin-polarised): from 16 s (bands at 1 k-point) to 34 s (bands at 320 k-points) on 16 vCPUs (AMD EPYC), summing to 3.2 min.", "BoltzTraP2, band interpolation and Boltzmann transport (21 atoms, 9 bands, 775 irreducible k-points): 25 s on 4 vCPUs (AMD EPYC).", "Together these used 53 vCPU-minutes."]}}